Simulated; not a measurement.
{"formula": "MgAl2B28", "space_group": "Cm", "property": "spin–orbit splittings at the band edges", "method": {"name": "r²SCAN with spin–orbit coupling", "program": "dft", "known_error": "In our tests on 11 semiconductors with no atom heavier than tellurium, r²SCAN's split-off energies were typically 5% under the measured ones (in Carrier and Wei, arXiv:cond-mat/0403409), while its gaps are usually too narrow, and its spin splittings have had only one test against measurement (Sakano et al., arXiv:1205.3005)."}, "notes": ["The bands, and so the gap, were made self-consistent with spin–orbit coupling, with no atom moved.", "Coordinates of k are in the reciprocal axes of the conventional cell."], "caution": "The crystal's structure or ground state is in some doubt; see the notes after the results.", "values": {"r²SCAN_gap_without_the_coupling_eV": 0.61, "r²SCAN_gap_with_the_coupling_eV": 0.61, "valence_top_at": "near k = (0.26, 1, −0.14)", "conduction_bottom_at": "near k = (0.69, 0, −0.39)", "valence_spin_splitting_meV": 0, "conduction_spin_splitting_meV": 0}, "structure": {"cell": {"a": 9.918, "b": 10.233, "c": 5.872, "beta": 125.71}, "sites": [["Mg", "2a", -0.0054, 0, 0.057], ["Al", "2a", 0.2738, 0, 0.9221], ["Al", "2a", 0.6108, 0, 0.8581], ["B", "4b", 0.0265, 0.1851, 0.3717], ["B", "4b", 0.0249, 0.1848, 0.6799], ["B", "4b", 0.0402, 0.3356, 0.5395], ["B", "4b", 0.1862, 0.3383, 0.1933], ["B", "4b", 0.1984, 0.1873, 0.3572], ["B", "4b", 0.1991, 0.1881, 0.0457], ["B", "4b", 0.2401, 0.403, 0.7378], ["B", "4b", 0.3143, 0.3324, 0.5666], ["B", "4b", 0.3161, 0.3302, 0.0692], ["B", "4b", 0.3382, 0.0852, 0.341], ["B", "4b", 0.3862, 0.417, 0.3889], ["B", "4b", 0.4064, 0.172, 0.6575], ["B", "4b", 0.4131, 0.1737, 0.1679], ["B", "4b", 0.4807, 0.0996, 0.9814]], "relaxed_in": "r²SCAN", "starting_structure": "a calculated one from the Materials Project"}, "ground_state": {"method": "r²SCAN", "program": "dft", "energy_above_hull_meV_per_atom": 22, "magnetic_order": "none"}, "notes_on_the_results": {"notes": ["Without the coupling, neither edge is a threefold level that lies clear of the other bands, so no split-off energy is given.", "Spins at the valence edge: the band's two branches lie within 1 meV of each other. The edge lies 0.177 Å⁻¹ from the zone-boundary point k = (0, 1, 0), where time reversal makes them meet, and 13 meV higher than the band there. That is more than the splitting, so the edge has been moved by something else, and no linear coefficient describes it.", "Spins at the conduction edge: the band's two branches lie within 1 meV of each other. The edge lies 0.194 Å⁻¹ from the zone-boundary point k = (1, 0, −0.5), where time reversal makes them meet, and 3.8 meV lower than the band there. That is more than the splitting, so the edge has been moved by something else, and no linear coefficient describes it.", "The remaining notes are on the crystal's structure and ground state.", "The crystal's relaxation moved far from the starting structure.", "The crystal lies 22 meV per atom above another structure of this formula, one from the Materials Project in space group P1.", "At its size, the gap in r²SCAN is typically 20 to 40% too narrow, by our tests, and can be under half the real one."]}, "run_times": {"this_property": ["r²SCAN+SOC single point with band energies (31 atoms, 75 k-points, with a search for the band edges over many further k-points): 79 s on 16 vCPUs (AMD EPYC)."]}}